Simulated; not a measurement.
{"formula": "LiPrGe2", "space_group": "Pnma", "property": "plasma frequency and Fermi velocity", "method": {"name": "r²SCAN", "program": "Our DFT code and BoltzTraP2 26.3.1", "known_error": "In our tests on 28 metals, its plasma frequencies missed the measured ones by 13% in the median and were mostly too high, most of all in the magnets Fe and FeSn, at 1.7 and 2.6 times the measured."}, "notes": ["BoltzTraP2 interpolated the bands from 750 irreducible k-points. The sums over the Fermi surface are at 300 K, without spin–orbit coupling. The plasma frequency is Drude's, unscreened. All electrons are taken to have one mean free path λ, which isn't calculated. Correlations that make electrons heavier are left out.", "The remaining notes are on the crystal's structure and ground state.", "Pr is calculated as trivalent, with its 4f electrons held in the core, so their moment and levels are left out. Its PAW file is pslibrary's, regenerated with an added f projector that was set by agreement with VASP."], "caution": "The crystal's structure or ground state is in some doubt; see the notes after the results.", "values": {"plasma_frequency_eV": 2.46, "rms_fermi_velocity_1e5_m_per_s": 4.29, "resistivity_times_mean_free_path_1e-16_ohm_m2": 36.9, "lowest_plasma_frequency_eV": 1.84, "highest_plasma_frequency_eV": 3.24, "resistivity_times_mean_free_path_along_best_axis_1e-16_ohm_m2": 23.8, "resistivity_times_mean_free_path_along_worst_axis_1e-16_ohm_m2": 55.5}, "structure": {"cell": {"a": 7.866, "b": 3.965, "c": 10.774}, "sites": [["Li", "4c", 0.0081, 0.25, 0.1107], ["Pr", "4c", 0.3611, 0.25, 0.8651], ["Ge", "4c", 0.2795, 0.25, 0.5687], ["Ge", "4c", 0.342, 0.25, 0.1822]], "relaxed_in": "r²SCAN", "starting_structure": "a measured one from the Crystallography Open Database"}, "ground_state": {"method": "r²SCAN", "program": "our DFT code", "energy_above_hull_meV_per_atom": 0, "magnetic_order_without_4f_moments": "none"}, "notes_on_the_results": {"notes": ["The plasma frequency is 3.24 eV along b, 2.08 along a and 1.84 along c, with a root mean square of 2.46. On their own k-mesh, these sums have 0.27 states per eV and atom at the Fermi level.", "The resistivity times λ is 23.8 × 10⁻¹⁶ Ω m² along b, 47.2 along a and 55.5 along c, with a harmonic mean of 36.9.", "The remaining notes are on the crystal's structure and ground state.", "Learned potentials relaxed some other structures of this formula and put them higher, and DFT didn't calculate them, so one may still be lower."]}, "run_times": {"this_property": ["Our DFT code, r²SCAN single point with band energies, 7 runs (16 atoms, 144 k-points): from 13 s (bands at 50 k-points) to 51 s (bands at 750 k-points) on 16 vCPUs (AMD EPYC), summing to 3.0 min.", "BoltzTraP2, band interpolation and Boltzmann transport, 4 runs (16 atoms, 5 bands): from 2 s (50 irreducible k-points) to 4 s (750 irreducible k-points) on 4 vCPUs (AMD EPYC), summing to 13 s.", "Together these used 48 vCPU-minutes."]}}